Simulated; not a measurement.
{"formula": "RbB3O5", "space_group": "P2_12_12_1", "property": "relaxed structure and formation energy", "method": {"name": "r²SCAN", "program": "dft", "known_error": "On oxides and halides in our tests, it missed measured formation enthalpies by 0.07 eV per atom and volumes by 1% on average. Its competing phases and elements may have used any of our builds. Put on one zero, their energies agreed within 0.13 meV per atom in nine of ten, but about one magnetic run in fifty ended in another state."}, "notes": ["A learned potential took the relaxation's first steps, and DFT finished it. No distortion of lower symmetry was looked for, except any that an order of spins or orbitals brings, so the crystal may be unstable against one.", "The hull is built from a list of measured and predicted phases of these elements, in the same method. Most of those were relaxed by a learned potential and then loosely by DFT, which in a few left the potential's cell as it was.", "A label such as B1 counts that element's sites, in the structure's order.", "The formation energy is relative to bcc Rb, α-rhombohedral B and O₂ molecules.", "The gap in r²SCAN is typically 20 to 30% too narrow, by our tests."], "structure": {"cell": {"a": 5.387, "b": 8.212, "c": 10.167}, "sites": [["Rb", "4a", 0.005, 0.2047, 0.133], ["B", "4a", 0.0396, 0.9421, 0.8144], ["B", "4a", 0.0943, 0.1554, 0.6486], ["B", "4a", 0.2037, 0.6139, 0.0361], ["O", "4a", 0.0579, 0.5523, 0.9394], ["O", "4a", 0.0619, 0.7811, 0.79], ["O", "4a", 0.1408, 0.4993, 0.5989], ["O", "4a", 0.1975, 0.771, 0.0775], ["O", "4a", 0.1946, 0.0491, 0.752]], "relaxed_in": "r²SCAN", "before_relaxation": {"source": "a calculated one from the Materials Project", "space_group": "P2_12_12_1", "cell": {"a": 5.328, "b": 8.189, "c": 10.203}, "sites": [["Rb", "4a", 0.003, 0.2063, 0.1307], ["B", "4a", 0.0419, 0.9402, 0.8141], ["B", "4a", 0.0987, 0.1533, 0.6481], ["B", "4a", 0.2002, 0.6129, 0.037], ["O", "4a", 0.0532, 0.5499, 0.9409], ["O", "4a", 0.0615, 0.7784, 0.7905], ["O", "4a", 0.1398, 0.4994, 0.5995], ["O", "4a", 0.1911, 0.7706, 0.0783], ["O", "4a", 0.1997, 0.0463, 0.751]]}}, "values": {"formation_energy_eV_per_atom": -2.583, "energy_above_hull_meV_per_atom": 0, "cohesive_energy_eV_per_atom": 6.31, "band_gap_eV": 6.24, "gap_is_direct": true, "least_direct_gap_eV": 6.24, "density_g_per_cm3": 2.92, "volume_Å3_per_atom": 12.49, "magnetic_order": "none", "dimensions_of_bonding": 3, "is_polar": false, "nearest_neighbours_Å": {"B–O": 1.35, "Rb–O": 2.83}, "neighbours": {"Rb": "9 O at 2.83 to 3.48 Å [3 more O at 3.72 to 3.75 Å]", "B1 and B3": "3 O at 1.35 to 1.41 Å", "B2": "4 O (3 at 1.47 and 1 at 1.48 Å)", "O1 and O3": "2 B at 1.36 to 1.48 Å (119 to 123° apart) and 2 Rb at 3.00 to 3.48 Å", "O2": "2 B at 1.35 and 1.47 Å (124° apart) and 1 Rb at 2.83 Å", "O4": "2 B at 1.36 and 1.47 Å (122° apart) and 1 Rb at 3.19 Å", "O5": "2 B at 1.37 and 1.47 Å (119° apart) and 2 Rb at 2.87 and 2.90 Å"}, "shortest_distances_of_other_pairs_Å": {"Rb–B": 3.3, "Rb–Rb": 3.89}, "lowest_mixture_of_other_formulas": [{"formula": "Rb5B19O31", "space_group": "C2/c", "share_of_atoms": 0.679, "formation_energy_eV_per_atom": -2.592, "structure_is_from": "the Materials Project"}, {"formula": "Rb2B4O7", "space_group": "P-1", "share_of_atoms": 0.321, "formation_energy_eV_per_atom": -2.558, "structure_is_from": "the Materials Project"}], "energy_above_that_mixture_meV_per_atom": -2}, "measured": ["Measured: volume 12.39 Å³/atom (diffraction).", "Measured: volume 12.75 Å³/atom (diffraction)."], "notes_on_the_results": {"notes": ["Through their 3 O, B1 and B3 each share corners with 3 B (B–O–B 119 to 124°). Through its 4 O, B2 shares corners with 4 B (B–O–B 119 to 124°). That count leaves out Rb.", "Another structure of this formula, one from the Materials Project in space group C2/c, lies 11 meV per atom above the crystal.", "The relaxed crystal is itself among the listed phases, one from the Materials Project, and the Materials Project or the COD lists a sample in its space group.", "No moments survive from a start with parallel spins.", "The band gap is direct, at Γ. The valence bands are as high at a point near k = (0, 0.17, 0), to within 0.01 eV. Here k is in the reciprocal axes of the conventional cell."]}, "run_times": {"relaxation_and_ground_state": ["The learned potential PET-MAD, first guess at the structure, which DFT may not use (36 atoms): 24 s on 4 vCPUs (AMD EPYC).", "r²SCAN single point, 2 runs (36 atoms): 14 s (24 k-points, spin-polarised) and 17 s (90 k-points) on 16 vCPUs (AMD EPYC).", "r²SCAN relaxation (36 atoms, 24 k-points, 5 steps): 16 s on 16 vCPUs (AMD EPYC).", "r²SCAN single point with band energies, 2 runs (36 atoms, 24 k-points): 12 s (bands at 11 k-points) and 19 s (bands at 57 k-points) on 16 vCPUs (AMD EPYC).", "Together these used 22 vCPU-minutes."]}}